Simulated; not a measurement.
{"material": "amorphous La₄₄Ti₂₆Ca₂₄W₆", "nominal_atomic_percent": {"Ca": 24.0, "La": 44.0, "Ti": 26.0, "W": 6.0}, "how_its_cells_were_made": "The learned potential PET-MAD-S 1.6 cooled 6 melts of about 100 atoms (starting temperature 1600 to 1900 K) at 18 to 21 K/ps, with its pressure corrected to DFT's, to 45% of their starting temperature, and then to 300 K in a few ps. VASP, in r²SCAN at one k-point, without spin, then relaxed each glass's atoms and volume at 0 K. So fast a quench leaves more disorder than a real glass has, and the composition may really crystallise or unmix.", "caution": "Some of these results are doubtful; see the notes after them.", "cell": "Number 6 of 6. One cell's values scatter about the glass's.", "atoms_in_the_cell": {"Ca": 24, "La": 44, "Ti": 26, "W": 6}, "structure": {"method": "A learned potential's quench, relaxed in r²SCAN by VASP.", "cubic_cell_side_angstrom": 14.719, "positions_angstrom": {"Ca": [[14.66, 5.18, 11.47], [5.32, 2.89, 8.86], [3.48, 5.32, 10.8], [5.82, 1.26, 1.25], [5.88, 1.98, 4.98], [2.12, 10.52, 4.7], [13.42, 9.57, 5.1], [5.24, 5.24, 6.04], [2.73, 0.72, 6.91], [2.74, 7.44, 14.11], [11.81, 7.08, 2.69], [9.46, 1.41, 6.42], [8.11, 7.53, 5.23], [0.84, 2.19, 9.61], [6.34, 10.58, 5.82], [0.82, 13.45, 10.07], [3.42, 12.11, 7.65], [14.29, 13.26, 6.32], [2.92, 10.81, 0.93], [12.38, 3.92, 8.44], [4.05, 7.58, 3.71], [12.14, 0.25, 8.79], [1.27, 3.97, 14.69], [6.72, 13.97, 7.41]], "La": [[11.02, 6.91, 10.18], [1.99, 4.87, 7.45], [0.22, 9.47, 11.91], [0.18, 13.33, 13.84], [7.24, 5.03, 2.72], [5.05, 4.16, 13.8], [3.98, 4.23, 2.4], [0.63, 10.23, 8.44], [11.49, 7.3, 6.89], [8.97, 9.37, 8.62], [3.22, 1.75, 12.37], [13.49, 1.65, 12.87], [7.97, 13.32, 3.51], [3.43, 8.9, 10.71], [9.56, 10.29, 3.28], [9.28, 12.65, 9.56], [4.45, 13.43, 3.65], [11.09, 9.34, 12.31], [12.56, 12.38, 11.47], [2.6, 0.15, 0.52], [0.5, 13.35, 2.73], [6.24, 9.76, 2.01], [0.69, 7.56, 2.6], [10.68, 4.64, 4.95], [10.31, 11.86, 6.24], [6.5, 7.09, 9.23], [10.91, 4.32, 12.26], [12.17, 12.04, 2.68], [8.89, 2.1, 2.6], [13.82, 10.18, 0.47], [12.3, 10.59, 8.86], [13.34, 7.05, 14.03], [4.63, 14.35, 10.34], [14.34, 2.69, 5.39], [8.71, 2.04, 9.95], [10.56, 0.05, 12.42], [6.02, 11.02, 9.82], [3.25, 11.9, 12.33], [11.79, 0.43, 3.76], [8.59, 2.62, 13.91], [14.57, 7.29, 8.54], [8.72, 4.85, 8.21], [3.45, 8.25, 7.38], [2.01, 1.54, 3.44]], "Ti": [[14.32, 4.57, 2.63], [6.15, 7.08, 12.51], [11.26, 1.75, 0.66], [7.93, 13.86, 14.06], [9.16, 11.79, 12.5], [10.15, 4.72, 1.36], [8.73, 7.46, 1.63], [5.88, 7.24, 0.55], [6.56, 11.72, 13.1], [10.67, 9.28, 0.61], [11.22, 11.98, 14.33], [7.98, 8.63, 14.08], [7.87, 5.76, 14.27], [10.24, 6.81, 14.13], [5.95, 12.7, 0.83], [12.69, 4.12, 0.33], [13.84, 1.78, 1.54], [7.46, 13.86, 11.42], [6.51, 1.67, 11.98], [5.38, 14.3, 13.37], [7.74, 9.27, 11.58], [10.07, 13.9, 1.14], [5.39, 9.41, 13.53], [7.2, 4.5, 11.36], [13.96, 5.92, 5.06], [8.52, 11.38, 0.42]], "W": [[1.22, 7.38, 5.59], [12.49, 14.21, 0.42], [12.05, 3.35, 2.71], [1.74, 5.24, 4.31], [2.92, 3.3, 5.29], [8.54, 6.67, 11.79]]}}, "density": {"method": "The volume that VASP's r²SCAN gave after the learned potential's quench.", "known_error": "Against 31 measured amorphous metals it was 3% high on average, and its root-mean-square error in a change was 9%.", "g_per_cm3": 4.91}, "resistivity": {"method": "Calculated by the Kubo–Greenwood formula, in r²SCAN without spin, by our plane-wave PAW DFT code, at 500 eV on a shifted 3×3×3 mesh. The formula's delta function is broadened to a half-width of 0.1 eV at 1/e of its height. The conductivity is averaged over the axes. The structure is VASP's relaxed one, with no thermal motion, so the temperature enters only by the Fermi function. Spin–orbit coupling, localisation beyond the cell, and a real sample's impurities, voids and surfaces are left out.", "known_error": "It narrowly missed our bar on 93 measured amorphous metals with under 40% of Mn, Fe and Co. It was about 10% low on average, and the root-mean-square error of the logarithm was 26% (32% among films), against 53% for one constant. By a split made afterwards, the 71 that are based on transition metals give 21% against 28%, with 83% of clearly different pairs in the right order, where our bar is 85%. All ten that measure over 300 µΩ cm came out at 0.4 to 0.7 of that. Only one of the 93 held nitrogen, and none was a boride or phosphide of an early transition metal.", "cautions": ["Some of these results are doubtful; see the notes after them."], "at_300_k_microohm_cm": 185.0, "at_other_broadenings_microohm_cm": {"0.05 eV": 190.0, "0.2 eV": 179.0, "0.4 eV": 172.0}, "notes_on_the_results": {"cautions": ["In this cell, the program found no broadening at which the conductivity is level at 300 K.", "Among the checked alloys that were calculated at 100 to 200 µΩ cm, one constant did as well as this method (22%), so a small difference from another such alloy may not be real."]}}, "density_of_states": {"method": "Our sums over the same levels, in r²SCAN without spin, by our plane-wave PAW DFT code, each broadened by exp(−x²/s²) with s = 0.15 eV, and counting both spins.", "known_error": "It wasn't checked against measurements. A measured Sommerfeld coefficient is larger than the bare one, by the electrons' coupling to vibrations and spins.", "at_the_fermi_level_per_ev_and_atom": 1.2}, "notes_on_the_results": {"caution": ["Some or all of this alloy's cells have partly unmixed, into domains about as wide as a cell. So the values can depend on the cell's size, and needn't be a uniform glass's."]}, "run_times": ["r²SCAN ground state and Kubo–Greenwood sums in our DFT code (100 atoms): 399 s on 60 vCPUs (Intel Xeon)."]}